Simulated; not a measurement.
{"formula": "Nb2Ni3Se8", "space_group": "Pbam", "property": "refractive index and optical absorption", "method": {"name": "r²SCAN by independent particles, moved to HSE06's gap, without excitons, local fields, phonons or spin–orbit coupling", "program": "dft", "known_error": "In our tests on 54 crystals with direct gaps over 1.2 eV, it missed the refractive index measured below the gap by 3% on average, while Abbe numbers were about a quarter too high, and absorption near the edge was often only half the measured."}, "notes": ["The onsets share the error of HSE06's gap. In our tests on eight compounds of Cr, Fe, Co or Ni without moments, HSE06's gap was always wider than the measured one, by 0.5 to 2.3 eV, about as much as it lay above plain r²SCAN's."], "caution": "The crystal's structure or ground state is in some doubt; see the notes after the results.", "values": {"refractive_index_at_long_wavelengths": 3.93, "electronic_permittivity": 15.5, "refractive_index_at_589_nm": 3.71, "refractive_index_at_589_nm_by_polarisation": {"along a": 3.4, "along b": 3.55, "along c": 4.13}, "birefringence_at_long_wavelengths": 0.157, "birefringence_at_589_nm": 0.732, "abbe_number": null, "onset_of_direct_absorption_at_1_per_μm_eV": 0.98, "onset_above_band_gap_eV": 0.34, "onset_of_direct_absorption_at_10_per_μm_eV": 1.21, "direct_absorption_at_589_nm_per_μm": 36, "efficiency_of_an_ideal_solar_cell_0.5_μm_thick_by_direct_absorption_percent": 16.6}, "structure": {"cell": {"a": 10.81, "b": 14.938, "c": 3.476}, "sites": [["Ni", "2a", 0, 0, 0], ["Ni", "4g", 0.1498, 0.2706, 0], ["Nb", "4h", 0.1888, 0.8746, 0.5], ["Se", "4g", 0.0133, 0.8441, 0], ["Se", "4g", 0.2145, 1.002, 0], ["Se", "4h", 0.0753, 0.3628, 0.5], ["Se", "4h", 0.2309, 0.7076, 0.5]], "relaxed_in": "r²SCAN", "starting_structure": "a guess, made by putting other elements into another crystal's structure, and relaxing or resizing it with learned potentials"}, "ground_state": {"method": "r²SCAN", "program": "dft", "energy_above_hull_meV_per_atom": 0, "magnetic_order": "none"}, "notes_on_the_results": {"notes": ["Every transition is moved up by 0.42 eV, which makes the least direct gap 0.85 eV, as in HSE06. The band gap in HSE06 is 0.64 eV, and without phonons nothing is absorbed between the two.", "The transition across r²SCAN's least direct gap, at Γ, is forbidden or nearly so: its Kane energy 2|p|²/m is under 0.01 eV. The first transition at that point whose mean Kane energy is 1 eV or more lies 2.21 eV higher.", "Some polarisation reaches 1 per μm at 0.96 eV, and at 1.07 eV all of them do, a spread of 0.11 eV. By axis, it is first reached at 0.96 eV along a, 1.02 eV along b and 1.07 eV along c.", "Up to 8 eV, the mean ε₂, smoothed by 0.1 eV, has peaks of 14 at 1.4 eV and 9.4 at 4.6 eV.", "Light of 589 nm lies above the direct gap, so the index there is the real part of a complex one, which we haven't tested and which can change fast with the wavelength. The mean index doesn't rise from 656 nm to 486, where it is 3.85 and 3.43, so it has no Abbe number.", "Sunlight (AM1.5G) offers 61.1 mA/cm² above the band gap of 0.64 eV, of which a film 500 nm thick on a mirror, with no reflection at its front, absorbs 49.4 by direct transitions. With only the radiative loss of a perfect absorber with that gap, a film's efficiency would be 16.6%.", "The remaining notes are on the crystal's structure and ground state.", "In r²SCAN, a gap as narrow as this crystal's is often half the real one, or less."]}, "run_times": {"this_property": ["HSE06 single point with band energies (26 atoms, 32 k-points, bands at 8 k-points): 94 s on 32 vCPUs (Intel Xeon).", "HSE06 single point (26 atoms, 32 k-points): 72 s on 32 vCPUs (Intel Xeon).", "r²SCAN single point with independent-particle optics (26 atoms, 60 k-points, 30-point k-mesh for the optics, 364 bands, k·p interpolation between the k-points): 92 s on 16 vCPUs (Intel Xeon).", "r²SCAN single point with independent-particle optics (26 atoms, 60 k-points, 1 k-point for the optics, 82 empty bands): 56 s on 16 vCPUs (Intel Xeon).", "Together these used 2.1 vCPU-hours."]}}